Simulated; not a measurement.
{"formula": "Ba5Ta2O9Cl2", "space_group": "P6_3/mmc", "property": "lattice thermal conductivity", "of": {"temperature_K": 300}, "method": {"name": "harmonic phonons by finite displacements in r²SCAN", "program": "Our DFT code for the forces and phonopy 4.13 for the interpolation, with our own scripts for the force constants and sums", "known_error": "In our tests of r²SCAN, 11 of 136 crystals with a measured structure had an imaginary mode, and in 7 crystals whose lowest mode was at 20i to 73i cm⁻¹, VASP's lay within 9 cm⁻¹ of it."}, "notes": ["The values leave out spin–orbit coupling.", "The remaining notes are on the crystal's structure and ground state.", "In a wide-gap oxide of Ti, V, Nb, Ta, Mo or W, the gap in r²SCAN is typically 0 to 15% below the measured edge of absorption, by our tests."], "caution": "Some of these results are doubtful; see the notes after them.", "values": {"conductivity_W_per_m_K": null}, "structure": {"cell": {"a": 5.966, "c": 24.959}, "sites": [["Ba", "2c", "1/3", "2/3", 0.25], ["Ba", "4f", "1/3", "2/3", 0.0822], ["Ba", "4f", "1/3", "2/3", 0.6725], ["Ta", "4e", 0, 0, 0.1898], ["O", "6h", 0.852, 0.704, 0.25], ["O", "12k", 0.1628, 0.3256, 0.1557], ["Cl", "4f", "1/3", "2/3", 0.5473]], "relaxed_in": "r²SCAN", "starting_structure": "a measured one from the Crystallography Open Database"}, "ground_state": {"method": "r²SCAN", "program": "our DFT code", "energy_above_hull_meV_per_atom": 0, "magnetic_order": "none"}, "notes_on_the_results": {"notes": ["No conductivity was calculated, since the Boltzmann equation needs every phonon to be real.", "There are imaginary modes at 2 of the 4 wavevectors that were calculated. The lowest calculated mode is 80i cm⁻¹ at Γ. It has 100% of its kinetic energy on O, and moves the atoms mostly perpendicular to c. O moves furthest. So the crystal would distort at 0 K, unless zero-point motion prevents it. Heat can make such a structure stable, which harmonic phonons can't show."]}, "run_times": {"this_property": ["Our DFT code, r²SCAN single point (36 atoms, 32 k-points): 45 s on 4 vCPUs (AMD EPYC).", "Our DFT code, r²SCAN single point, 58 runs: from 22 s (36 atoms, 32 k-points) to 61 s (72 atoms, 16 k-points) on 16 vCPUs (AMD EPYC), summing to 40 min.", "Our DFT code, r²SCAN DFPT permittivity and Born charges with their ground state (36 atoms, 16 k-points, further k-points of its own for the field's response): 39 s on 16 vCPUs (AMD EPYC).", "phonopy, phonon spectrum and thermal properties from given force constants (36 atoms): 6 s on 4 vCPUs (AMD EPYC).", "phonopy, phonon density of states from given force constants (36 atoms): 3 s on 4 vCPUs (AMD EPYC).", "Together these used 11 vCPU-hours."]}}